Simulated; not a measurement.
{"formula": "C11H6ClN4O3Re", "space_group": "P-1", "property": "band gap", "method": {"name": "HSE06, without phonons or spin–orbit coupling, but for the values that name the coupling", "program": "dft", "known_error": ""}, "notes": ["The change that spin–orbit coupling makes to the gap is from HSE06 made self-consistent with it.", "Coordinates of k are in the reciprocal axes of the conventional cell."], "values": {"band_gap_eV": 2.22, "gap_type": "indirect, but nearly direct", "valence_top_at": "zone-boundary point k = (0.5, 0, −0.5)", "conduction_bottom_at": "zone-boundary point k = (0.5, −0.5, 0)", "least_direct_gap_eV": 2.25, "least_direct_gap_at": "zone-boundary point k = (0.5, −0.5, 0)", "band_gap_with_spin_orbit_eV": 2.09, "gap_type_with_spin_orbit": "indirect", "least_direct_gap_with_spin_orbit_eV": 2.15}, "structure": {"cell": {"a": 6.456, "b": 6.5, "c": 14.997, "alpha": 101.08, "beta": 93.79, "gamma": 101.24}, "sites": [["Re", "2i", 0.1708, 0.226, 0.3296], ["C", "2i", 0.0234, 0.7552, 0.9508], ["C", "2i", 0.0484, 0.9355, 0.6156], ["C", "2i", 0.084, 0.2755, 0.1361], ["C", "2i", 0.0908, 0.4798, 0.3894], ["C", "2i", 0.2225, 0.8976, 0.8166], ["C", "2i", 0.2947, 0.4032, 0.7832], ["C", "2i", 0.3043, 0.3855, 0.1623], ["C", "2i", 0.3246, 0.9268, 0.9037], ["C", "2i", 0.3764, 0.2456, 0.4317], ["C", "2i", 0.4191, 0.4952, 0.7232], ["C", "2i", 0.4316, 0.4826, 0.1043], ["O", "2i", 0.0342, 0.6303, 0.4246], ["O", "2i", 0.1902, 0.0289, 0.587], ["O", "2i", 0.5055, 0.2622, 0.4908], ["N", "2i", 0.0181, 0.7983, 0.7966], ["N", "2i", 0.2257, 0.8563, 0.9711], ["N", "2i", 0.3678, 0.4157, 0.87], ["N", "2i", 0.3817, 0.3948, 0.2494], ["H", "2i", 0.0571, 0.2994, -0.0061], ["H", "2i", 0.1313, 0.3191, 0.7609], ["H", "2i", 0.306, 0.9556, 0.7631], ["H", "2i", 0.3589, 0.4814, 0.6527], ["H", "2i", 0.3673, 0.4762, 0.0349], ["H", "2i", 0.4899, 1.0101, 0.9189], ["Cl", "2i", 0.2671, 0.897, 0.2417]], "relaxed_in": "r²SCAN+rVV10", "starting_structure": "a measured one from the Crystallography Open Database"}, "ground_state": {"method": "r²SCAN+rVV10", "program": "dft", "energy_above_hull_meV_per_atom": 254, "band_gap_eV": 1.55, "band_gap_with_spin_orbit_eV": 1.46, "magnetic_order": "none"}, "run_times": {"this_property": ["HSE06 single point with band energies (52 atoms, 18 k-points, bands at 6 k-points): 59 s on 32 vCPUs (Intel Xeon).", "HSE06 single point with band energies (52 atoms, 9 k-points, bands at 2 k-points): 35 s on 16 vCPUs (Intel Xeon).", "HSE06+SOC single point with band energies (52 atoms, 9 k-points, bands at 2 k-points): 3.1 min on 32 vCPUs (Intel Xeon).", "Together these used 2.3 vCPU-hours."]}}